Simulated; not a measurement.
{"formula": "Cs5Cr2S6", "space_group": "P1", "property": "relaxed structure and formation energy", "method": {"name": "r²SCAN+rVV10", "program": "dft", "known_error": "On compounds with a large volume per atom in our tests, it missed measured formation enthalpies by 0.06 eV per atom and volumes by 1.7% on average. Its competing phases and elements may have used any of our builds. Put on one zero, their energies agreed within 0.13 meV per atom in nine of ten, but about one magnetic run in fifty ended in another state."}, "notes": ["A learned potential took the relaxation's first steps, and DFT finished it. No distortion of lower symmetry was looked for, except any that an order of spins or orbitals brings, so the crystal may be unstable against one.", "The hull is built from a list of measured and predicted phases of these elements, in the same method. Most of those were relaxed by a learned potential and then loosely by DFT, which in a few left the potential's cell as it was.", "In our tests the cohesive energies of 22 transition metals missed by 0.4 eV per atom on average, and a compound carries its elements' errors in proportion.", "A label such as Cs1 counts that element's sites, in the structure's order.", "The formation energy is relative to bcc Cs, antiferromagnetic bcc Cr and orthorhombic S₈.", "r²SCAN+rVV10 can choose the wrong magnetic order, or give one to a crystal that really has none."], "caution": "Some of these results are doubtful; see the notes after them.", "structure": {"cell": {"a": 7.005, "b": 7.702, "c": 18.553, "alpha": 100.24, "beta": 90.03, "gamma": 117}, "sites": [["Cs", "1a", 0, 0, 0], ["Cs", "1a", 0.0098, 0.5789, 0.3006], ["Cs", "1a", 0.1261, 0.5787, 0.802], ["Cs", "1a", 0.3391, 0.2568, 0.2002], ["Cs", "1a", 0.4136, 0.8143, 0.0179], ["Cs", "1a", 0.4751, 0.2568, 0.7008], ["Cs", "1a", 0.5526, 0.0012, 0.4989], ["Cs", "1a", 0.7461, 0.9666, 0.2738], ["Cs", "1a", 0.7789, 0.9653, 0.7751], ["Cs", "1a", 0.9554, 0.8177, 0.5143], ["Cr", "1a", 0.1756, 0.4584, 0.5777], ["Cr", "1a", 0.3278, 0.3644, 0.4262], ["Cr", "1a", 0.5932, 0.3605, 0.9259], ["Cr", "1a", 0.8318, 0.4538, 0.0734], ["S", "1a", 0.0217, 0.7523, 0.1434], ["S", "1a", 0.0248, 0.3774, 0.4549], ["S", "1a", 0.2605, 0.0737, 0.3643], ["S", "1a", 0.282, 0.7581, 0.6444], ["S", "1a", 0.3692, 0.0723, 0.8652], ["S", "1a", 0.4701, 0.4286, 0.5429], ["S", "1a", 0.5034, 0.4196, 0.0389], ["S", "1a", 0.5215, 0.597, 0.3668], ["S", "1a", 0.6285, 0.5918, 0.8677], ["S", "1a", 0.8071, 0.2313, 0.1404], ["S", "1a", 0.9072, 0.3735, 0.9514], ["S", "1a", 0.978, 0.2302, 0.6412]], "relaxed_in": "r²SCAN+rVV10", "before_relaxation": {"source": "a calculated one from the Alexandria database", "space_group": "C2/c", "cell": {"a": 13.257, "b": 8.51, "c": 17.546, "beta": 102.54}, "sites": [["Cs", "4e", 0, 0.1001, 0.25], ["Cs", "8f", 0.0677, 0.2408, 0.9972], ["Cs", "8f", 0.1571, 0.4336, 0.7184], ["Cr", "8f", 0.2304, 0.3412, 0.4348], ["S", "8f", 0.077, 0.4217, 0.378], ["S", "8f", 0.1564, 0.0732, 0.6302], ["S", "8f", 0.2276, 0.0782, 0.4412]]}}, "values": {"formation_energy_eV_per_atom": -1.226, "energy_above_hull_meV_per_atom": 36, "cohesive_energy_eV_per_atom": 3.52, "band_gap_eV": 0.25, "gap_is_direct": false, "least_direct_gap_eV": 0.44, "density_g_per_cm3": 3.65, "volume_Å3_per_atom": 33.61, "magnetic_order": "ferrimagnetic", "kind_of_order_is_decided_in_this_method": true, "net_moment_μB_per_formula_unit": 2.0, "dimensions_of_bonding": 3, "is_polar": true, "nearest_neighbours_Å": {"Cr–S": 2.15, "Cs–S": 3.35}, "neighbours": {"Cs1, Cs2, Cs3, Cs6 and Cs7": "6 S at 3.36 to 3.78 Å", "Cs4": "6 S at 3.44 to 3.80 Å", "Cs5 and Cs10": "6 S at 3.46 to 3.82 Å and 2 Cs at 3.72 to 3.81 Å [more S from 4.36 Å]", "Cs8": "6 S at 3.35 to 4.14 Å and 3 Cs (1 at 4.10, 1 at 4.14 and 1 at 4.26 Å)", "Cs9": "6 S at 3.37 to 4.12 Å and 4 Cs at 4.11 to 4.37 Å", "Cr1": "4 S at 2.20 to 2.36 Å [CrS₄ tetrahedron, angles 93 to 121°]", "Cr2": "4 S at 2.16 to 2.26 Å [CrS₄ tetrahedron, angles 96 to 114°]", "Cr3": "4 S at 2.15 to 2.22 Å and 1 Cr at 3.00 Å [CrS₄ tetrahedron, angles 100 to 112°]", "Cr4": "4 S at 2.21 to 2.36 Å and 1 Cr at 3.00 Å [CrS₄ tetrahedron, angles 94 to 122°]", "S1 and S4": "1 Cr at 2.20 to 2.21 Å and 5 Cs at 3.40 to 3.76 Å", "S2 and S11": "2 Cr at 2.20 to 2.36 Å (82 to 84° apart) and 4 Cs at 3.45 to 3.96 Å", "S3, S5, S8, S9, S10 and S12": "1 Cr at 2.15 to 2.24 Å and 6 Cs at 3.35 to 4.14 Å", "S6 and S7": "2 Cr at 2.22 to 2.27 Å (84 to 86° apart) and 3 Cs at 3.43 to 3.55 Å"}, "lowest_mixture_of_other_formulas": [{"formula": "Cs4CrS4", "space_group": "P4_2/nmc", "share_of_atoms": 0.692, "formation_energy_eV_per_atom": -1.279, "structure_is_from": "Alexandria"}, {"formula": "CsCr3S5", "space_group": "C2/m", "share_of_atoms": 0.173, "formation_energy_eV_per_atom": -1.2, "structure_is_by_analogy": true}, {"formula": "Cs3CrS3", "space_group": "Cmce", "share_of_atoms": 0.135, "formation_energy_eV_per_atom": -1.255, "structure_is_by_analogy": true}], "energy_above_that_mixture_meV_per_atom": 36}, "notes_on_the_results": {"notes": ["The crystal's relaxation moved far from the starting structure.", "The crystal's relaxation began in space group C2/c with 26 atoms in the primitive cell, and didn't keep that symmetry.", "Through its 4 S, each Cr shares an edge with 1 Cr. That count leaves out Cs.", "Another structure of this formula, one from Alexandria in space group C2/c, lies 1 meV per atom above the crystal, which counts as a tie, and has nearly the same volume.", "Against the structure on which the magnetic orders were first compared, the lowest one's relaxation shifts atoms by up to 0.47 Å.", "The band gap runs from the top of the valence bands at the zone-boundary point k = (0.5, −0.5, 0.5) in the minority spin to the bottom of the conduction bands at the zone-boundary point k = (0, 0.5, 0) in the other. The least direct gap within one spin lies at a point near k = (0.25, 0.13, 0.28). Here k is in the reciprocal axes of the conventional cell.", "Calculated moments can open a gap as narrow as this crystal's in one that is really a metal, as r²SCAN's do in TaSe₂, though a real gap may also be wider."]}, "run_times": {"relaxation_and_ground_state": ["The learned potential PET-OMat, first guess at the structure, which DFT may not use (26 atoms): 10 s on 4 vCPUs (Intel Xeon).", "r²SCAN+rVV10 single point, 33 runs: from 8 s (26 atoms, 15 k-points, spin-polarised) to 2.5 min (52 atoms, 18 k-points, spin-polarised, light settings) on 16 vCPUs, summing to 24 min.", "r²SCAN+rVV10 relaxation, 5 runs (26 atoms, spin-polarised): from 20 s (24 k-points, 2 steps) to 5.0 min (48 k-points, 8 steps) on 16 vCPUs, summing to 11 min.", "r²SCAN+rVV10 single point with band energies, 2 runs (26 atoms, 60 k-points, spin-polarised): 1.8 min (bands at 60 k-points) and 4.1 min (bands at 102 k-points) on 16 vCPUs.", "Together these used 11 vCPU-hours."]}}